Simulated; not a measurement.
{"formula": "CsNa3Li12Ge4O16", "space_group": "I4/m", "property": "relaxed structure and formation energy", "method": {"name": "r²SCAN", "program": "dft", "known_error": "On oxides and halides in our tests, it missed measured formation enthalpies by 0.07 eV per atom and volumes by 1% on average. Its competing phases and elements may have used any of our builds. Put on one zero, their energies agreed within 0.13 meV per atom in nine of ten, but about one magnetic run in fifty ended in another state."}, "notes": ["A learned potential took the relaxation's first steps, and DFT finished it. No distortion of lower symmetry was looked for, except any that an order of spins or orbitals brings, so the crystal may be unstable against one.", "The hull is built from a list of measured and predicted phases of these elements, in the same method. Most of those were relaxed by a learned potential and then loosely by DFT, which in a few left the potential's cell as it was.", "A label such as Na1 counts that element's sites, in the structure's order.", "Our list of phases has no other structure of this formula, so none was compared.", "The gap in r²SCAN is typically 20 to 30% too narrow, by our tests."], "values": {"formation_energy_eV_per_atom": -2.078, "energy_above_hull_meV_per_atom": 1, "cohesive_energy_eV_per_atom": 4.41, "band_gap_eV": 4.72, "gap_is_direct": false, "least_direct_gap_eV": 4.78, "density_g_per_cm3": 3.44, "volume_Å3_per_atom": 11.16, "magnetic_order": "none", "dimensions_of_bonding": 3, "is_polar": false, "nearest_neighbours_Å": {"Ge–O": 1.75, "Li–O": 1.89, "Na–O": 2.54, "Cs–O": 2.97}, "neighbours": {"Cs": "8 O at 2.97 Å [CsO₈ cube; 4 more O at 3.72 Å]", "Na1": "8 O at 2.79 Å [NaO₈ cube]", "Na2": "8 O (4 at 2.54 and 4 at 2.79 Å) [NaO₈ cube]", "Li1 and Li2": "4 O at 1.89 to 2.18 Å [LiO₄, with angles of 84 to 122°]", "Ge": "4 O (1 at 1.75, 2 at 1.76 and 1 at 1.78 Å) [GeO₄ tetrahedron, angles 104 to 114°]", "O1 and O2": "1 Ge at 1.75 to 1.78 Å, 3 Li at 1.89 to 2.00 Å and 2 Na at 2.54 to 2.79 Å", "O3": "1 Ge at 1.76 Å, 3 Li (1 at 1.91, 1 at 2.05 and 1 at 2.18 Å), 1 Na at 2.79 Å and 1 Cs at 2.97 Å"}, "shortest_distances_of_other_pairs_Å": {"Li–Ge": 2.63, "Li–Li": 2.66, "Na–Li": 3.03, "Na–Ge": 3.06, "Cs–Na": 3.24, "Na–Na": 3.24, "Cs–Li": 3.28}, "lowest_mixture_of_other_formulas": [{"formula": "NaLi3GeO4", "space_group": "I4_1/a", "share_of_atoms": 0.75, "formation_energy_eV_per_atom": -2.084, "structure_is_from": "the Materials Project"}, {"formula": "Li4GeO4", "space_group": "Cmcm", "share_of_atoms": 0.125, "formation_energy_eV_per_atom": -2.148, "structure_is_from": "the Materials Project"}, {"formula": "Cs2Li2GeO4", "space_group": "P-1", "share_of_atoms": 0.125, "formation_energy_eV_per_atom": -1.975, "structure_is_from": "the Materials Project"}], "energy_above_that_mixture_meV_per_atom": 1}, "structure": {"cell": {"a": 11.141, "c": 6.472}, "sites": [["Cs", "2a", 0, 0, 0], ["Na", "2b", 0, 0, 0.5], ["Na", "4d", 0, 0.5, 0.25], ["Li", "8h", 0.0787, 0.284, 0], ["Li", "16i", 0.1013, 0.7662, 0.2547], ["Ge", "8h", 0.2184, 0.5812, 0], ["O", "8h", 0.096, 0.6798, 0], ["O", "8h", 0.1617, 0.4321, 0], ["O", "16i", 0.0894, 0.1938, 0.2748]], "relaxed_in": "r²SCAN", "before_relaxation": {"source": "a calculated one from the Materials Project", "space_group": "I4/m", "cell": {"a": 11.331, "c": 6.561}, "sites": [["Cs", "2a", 0, 0, 0], ["Na", "2b", 0, 0, 0.5], ["Na", "4d", 0, 0.5, 0.25], ["Li", "8h", 0.0775, 0.2845, 0], ["Li", "16i", 0.102, 0.7666, 0.2555], ["Ge", "8h", 0.2189, 0.5804, 0], ["O", "8h", 0.0982, 0.6799, 0], ["O", "8h", 0.1615, 0.4323, 0], ["O", "16i", 0.0878, 0.1937, 0.2748]]}}, "notes_on_the_results": {"notes": ["Through its 8 O, Na1 shares edges with 8 Li and 4 Ge, and corners with 8 Li. Through its 8 O, Na2 shares faces with 2 Na, edges with 8 Li and 4 Ge, and corners with 8 Li. Through its 4 O, Li1 shares edges with 2 Na and 2 Li, and corners with 2 Na, 4 Li (Li–O–Li 97 to 105°) and 4 Ge. Through its 4 O, Li2 shares edges with 2 Na, 1 Li and 1 Ge, and corners with 2 Na, 6 Li (Li–O–Li 97 to 158°) and 2 Ge. Through its 4 O, Ge shares edges with 3 Na and 2 Li, and corners with 8 Li. That count leaves out Cs.", "The formation energy is relative to bcc Cs, bcc Na, bcc Li, diamond Ge and O₂ molecules.", "The relaxed crystal is itself among the listed phases, one from the Materials Project, and the Materials Project or the COD lists a sample in its space group.", "No moments survive from a start with parallel spins.", "The band gap is indirect, from a point near k = (0, 0, 0.33) to Γ. The least direct gap lies at Γ. Here k is in the reciprocal axes of the conventional cell."]}, "run_times": {"relaxation_and_ground_state": ["The learned potential PET-MAD, first guess at the structure, which DFT may not use (36 atoms): 11 s on 4 vCPUs (AMD EPYC).", "r²SCAN single point (36 atoms, 24 k-points, spin-polarised): 28 s on 4 vCPUs (AMD EPYC).", "r²SCAN single point (36 atoms, 96 k-points): 9 s on 16 vCPUs (AMD EPYC).", "r²SCAN relaxation (36 atoms, 24 k-points, 5 steps): 10 s on 16 vCPUs (AMD EPYC).", "r²SCAN single point with band energies, 2 runs (36 atoms, 24 k-points): 7 s (bands at 15 k-points) and 10 s (bands at 38 k-points) on 16 vCPUs (AMD EPYC).", "r²SCAN single point with band energies (36 atoms, 24 k-points, bands at 9 k-points): 17 s on 4 vCPUs (AMD EPYC).", "Together these used 13 vCPU-minutes."]}}